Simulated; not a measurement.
{"formula": "Y3Mg3PdGe2", "space_group": "P-62m", "property": "phonon-limited electrical resistivity", "method": {"name": "Harmonic phonons and their coupling to the electrons by linear response in r²SCAN, without spin–orbit coupling, and then the Boltzmann equation, whose result our own script scales to the converged plasma energy", "program": "dft", "known_error": "In our tests it gave 0.35 to 1.6 times the measured resistivities of 37 compounds, and typically 0.85 times."}, "notes": ["The mesh of phonons stands for a supercell 13 Å wide. The electrons' smearing of 0.4 eV, with which the phonons were calculated, can hide a weak charge-density wave. For the sums over the Fermi surface, the phonons and their coupling were interpolated onto a much denser mesh.", "The resistivity that is given without an axis is the inverse of the conductivity's mean over directions, the mean free path is a mean too, and the plasma energy a root mean square.", "In our tests on 20 superconductors, λ in r²SCAN was typically 1.5 times the value inferred from experiment."], "caution": "Some of these results are doubtful; see the notes after them.", "structure": {"cell": {"a": 7.285, "c": 4.258}, "sites": [["Y", "3f", 0.4168, 0, 0], ["Mg", "3g", 0.7596, 0, 0.5], ["Pd", "1a", 0, 0, 0], ["Ge", "2d", "1/3", "2/3", 0.5]], "relaxed_in": "r²SCAN", "starting_structure": "a guess, made by putting other elements into another crystal's structure, and relaxing or resizing it with learned potentials"}, "values": {"resistivity_300K_microohm_cm": 43, "resistivity_by_axis_300K_microohm_cm": {"a": 91, "c": 21}, "resistivity_rise_300K_percent_per_K": 0.36, "resistivity_77K_microohm_cm": 6.6, "resistivity_of_8nm_wire_along_best_of_three_axes_300K_microohm_cm": 38, "current_weighted_mean_free_path_300K_nm": 10, "drude_lifetime_300K_fs": 20, "electronic_thermal_conductivity_by_wiedemann_franz_300K_W_per_m_K": 17, "plasma_energy_eV": 2.4, "plasma_energy_by_axis_eV": {"a": 1.6, "c": 3.4}, "root_mean_square_fermi_speed_1e6_m_per_s": 0.42, "states_of_both_spins_at_fermi_level_per_eV_per_atom": 0.26, "electron_phonon_coupling_lambda": 0.2, "transport_electron_phonon_coupling": 0.21, "phonon_energy_below_which_half_of_the_transport_coupling_lies_meV": 18, "phonon_energy_below_which_half_of_the_resistivity_at_77K_lies_meV": 15}, "ground_state": {"method": "r²SCAN", "program": "dft", "energy_above_hull_meV_per_atom": 0, "magnetic_order": "none"}, "notes_on_the_results": {"notes": ["The density of states is averaged over much less than 0.1 eV, and a mean over that range differs from it.", "In μΩ cm, the resistivity is 1207 times the transport coupling, λ_tr, over the square of the plasma energy in eV, times 0.96 for how fully 300 K excites the phonons, and times 1.01 for the rest: the current favours the states that scatter least, and the bands change within kT of the Fermi level. The rise with temperature and the value at 77 K are by Ziman's formula, which at 77 K lay 10 to 80% above the full Boltzmann equation in our tests.", "The wire is a square one along c, the best of three directions at right angles, whose walls scatter every electron diffusely. Wires in other directions may differ: in our two tests on cubic metals, they gave up to 7% more in NiAl, and about twice as much in ReO₃.", "The mean free path isn't scaled to the converged plasma energy, and its convergence with the mesh for the Fermi surface wasn't checked. With an eighth of the points on the mesh for the Fermi surface, the resistivity comes out within 1%, and the wire's differs by under 1%. The full mesh's density of states is within 3% of the converged one. The phonons' own mesh wasn't refined. At q = (0, 0, 0.5) and q = (0.5, 0, 0.5) in the reciprocal axes of the cell that is given, where a distortion would double the primitive cell, the phonons are merely interpolated, so an instability there could be missed."]}, "run_times": {"this_property": ["r²SCAN single point, 2 runs (9 atoms): 9 s (96 k-points) and 25 s (588 k-points) on 4 vCPUs (Intel Xeon).", "r²SCAN relaxation (9 atoms, 225 k-points, 2 steps): 17 s on 4 vCPUs (Intel Xeon).", "r²SCAN DFPT electron–phonon coupling with its ground state, Boltzmann resistivity and Eliashberg equations (9 atoms, 324 k-points, 12-point q-mesh, 6,144-point fine k- and q-mesh): 6.8 min on 60 vCPUs (Intel Xeon).", "Together these used 6.8 vCPU-hours."]}}